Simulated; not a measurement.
{"formula": "Ti5Mn3", "space_group": "P4/mmm", "property": "surface energy and work function", "of": {"face": "(0 0 1)", "terminations": ["Ti, with Mn at 1.36 Å beneath it as cut", "Ti, with Mn at 1.41 Å beneath it as cut"]}, "method": {"name": "r²SCAN on a slab", "program": "dft", "known_error": "In our r²SCAN tests on four faces of Fe and Ni, work functions were 0.25 to 1.0 eV too low, and Fe's mean surface energy matched measurement; other magnets' are untested."}, "notes": ["The slab was started in the crystal's magnetic order, and no other was tried at the face.", "The surface stress is rough: in our test on one face of a metal, it went from 0.8 to 1.9 N/m with the mesh and the thickness.", "The moments are sizes, for each element's outermost atoms, however deep those lie. Each is within a sphere whose radius is about 0.4 of its atom's shortest bond, so a change in that bond at the face changes the value by that alone.", "The cut breaks 43.8 Ti–Ti (2.94 Å) bonds per nm², for the two new faces together.", "The slab's two sides differ, so its energy and stress are their means, and any pair of numbers is in the order of the terminations.", "The slab is bare and stoichiometric. A learned potential (PET-OMat) chose its cut and starting positions, from which r²SCAN relaxed it, with its middle held. A reconstruction may have been missed, and no other thickness was tried.", "The remaining notes are on the crystal's structure and ground state.", "r²SCAN can give a metal moments that are too large, or that the real one lacks, and can choose the wrong order."], "structure": {"cell": {"a": 3.021, "c": 12.645}, "sites": [["Ti", "1a", 0, 0, 0], ["Ti", "2g", 0, 0, 0.2288], ["Ti", "2h", 0.5, 0.5, 0.3888], ["Mn", "1b", 0, 0, 0.5], ["Mn", "2h", 0.5, 0.5, 0.121]], "relaxed_in": "r²SCAN", "starting_structure": "a calculated one from the Alexandria database", "slab": {"atoms": 8, "thickness_A": 12.6, "surface_cell": {"a": 3.02, "b": 3.02, "gamma": 90.0}}}, "values": {"mean_surface_energy_J_per_m2": 1.52, "work_function_eV": [3.55, 3.63], "mean_tensile_surface_stress_averaged_over_directions_N_per_m": 3.0, "outer_atoms_move_out_from_slab_middle_A": [{"Ti": -0.05}, {"Ti": -0.02}], "moment_within_spheres_of_topmost_atoms_μB": [{"Ti": 0.56, "Mn": 1.04}, {"Ti": 0.55, "Mn": 0.77}], "their_moment_within_spheres_in_the_crystal_μB": [{"Ti": 0.7, "Mn": 1.28}, {"Ti": 0.62, "Mn": 0.65}]}, "ground_state": {"method": "r²SCAN", "program": "dft", "energy_above_hull_meV_per_atom": 24, "magnetic_order": "ferrimagnetic"}, "run_times": {"this_property": ["The learned potential PET-OMat, first guess at the structure, which DFT may not use (8 atoms): 13 s on 4 vCPUs (Intel Xeon).", "The learned potential PET-OMat, screening and relaxations of candidate slabs, 3 runs (at most 96 atoms): from 33 s (1 face) to 2.7 min (15 faces) on 16 vCPUs (AMD EPYC), summing to 4.2 min.", "r²SCAN relaxation in a fixed cell, 5 runs (spin-polarised, cell with vacuum): from 22 s (8 atoms, 144 k-points, 4 steps) to 10 min (64 atoms, 24 k-points, 9 steps) on 16 vCPUs, summing to 23 min.", "r²SCAN single point (8 atoms, 324 k-points, spin-polarised, cell with vacuum): 71 s on 4 vCPUs (Intel Xeon).", "r²SCAN single point, 8 runs (spin-polarised): from 23 s (8 atoms, 1,944 k-points) to 5.7 min (64 atoms, 54 k-points, cell with vacuum) on 16 vCPUs, summing to 15 min.", "Together these used 11 vCPU-hours.", "These runs were for 5 cuts of its faces together."]}}